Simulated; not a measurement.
{"material": "amorphous SiO₂/largely crystalline HfO₂ with an oxide layer of 75% Pb and 25% Cs", "family": "dipole layers between amorphous silica and largely crystalline hafnia", "design": {"dopant": "Cs", "codopant": "Pb", "share": 75}, "added_cations_1e14_per_cm2": {"Cs": 1.81, "Pb": 5.44}, "method": "Learned potentials made this structure. NEP89 quenched the two films, and PET-MAD relaxed them, and then, with every mass set to 25 u, melted the middle of the stack at 5000 K, held it at 3200 K for 4.5 ps, cooled it to 1400 K in 9 ps and then to 100 K, and relaxed it. r²SCAN at 500 eV (PAW, Γ point, dipole correction) then relaxed it for up to 12 steps, towards 0.12 eV/Å. Atoms tagged 0 stayed where the potentials put them, and those tagged 2 moved as one body. The undoped stacks' and crystalline oxides' values were calculated beforehand in the DFT code, with the same PAW files. A threshold shift is the vacuum step of a blank, which is the same stack with a layer of HfO₂, less this stack's.", "check_against_measurements": "This method missed its check: for six elements, differences between mean shifts were 0.32 V off, where 0.25 was allowed and predicting no change gives 0.44. That supports a large change's direction, and not its size. The other quantities are unchecked. No measured shift was compared for Cs. No measured shift was compared for Pb.", "limits": "There is no silicon channel, gate metal or fixed charge, and the layer was put at the interface by hand. The potentials have no explicit long-range electrostatics. PET-MAD's energies favour large dipoles more than r²SCAN's do, so it probably exaggerates differences between layers. The slab's free faces can set its gap. The melt's height is fixed by an assumed volume for each oxide, which the added thickness mostly repeats.", "note": "This is one small glass. Its step scatters from glass to glass by 0.6 to 1.2 V, depending on the layer, so only the mean of many is a prediction. A state's shares are as the DFT code divides it among the atoms, and another division would give other shares.", "zero_of_the_shifts": "The blank only adds HfO₂ to HfO₂, which should shift nothing, yet its vacuum step lies 0.26 ± 0.05 V from that of the stack with no layer, for an unknown cause. So the zero of these shifts is unsure by about that much, and those from the blank were mostly more negative than the measured ones.", "threshold_shift_of_all_cells_V": {"mean": -1.32, "standard_error": 0.08, "cells": 127, "mean_from_the_stack_with_no_layer": -1.052}, "r2SCAN": {"vacuum_step_hafnia_less_silica_eV": 0.082, "slab_gap_eV": 3.477, "highest_filled_state_shares": {"O": 0.92, "Si": 0.0, "Hf": 0.05, "Pb": 0.04, "Cs": 0.0}, "lowest_empty_state_shares": {"O": 0.4, "Si": 0.02, "Hf": 0.02, "Pb": 0.53, "Cs": 0.03}, "threshold_shift_V": -1.504, "largest_force_left_eV_per_angstrom": 0.077, "dopants": {"Cs": {"effective_coordination_number": 6.26, "oxygen_bond_angstrom": 3.233, "share_of_its_oxygens_on_Si": 0.69, "share_of_its_oxygens_on_Hf": 0.38}, "Pb": {"effective_coordination_number": 3.67, "oxygen_bond_angstrom": 2.323, "share_of_its_oxygens_on_Si": 0.28, "share_of_its_oxygens_on_Hf": 0.78}}, "Si_O_Si_bridges": 45, "oxygens_on_one_Si": 6, "O_O_bonds": 0}, "structure_from_the_learned_potentials": {"cell_angstrom": [10.5, 10.5, 30.0], "elements": "O O Si O O O O O O Si Si O Si Si Si O O O Si O O O Si O O O Si Si O O Si O O O Si O Si O O Si O O O O O Si O Si O Si Si O O Si Si Si O O O O O Si O O O O Si Si O O O O Hf Hf O Hf O O Hf O Hf O O Hf Hf O Hf O Hf O O O O O O Hf O O O O O Hf O Hf O O Hf Hf O O Hf O O O O O O O O O Hf O O O O Hf O O Hf Hf Hf O O Hf O Hf Hf O O O O O Hf O Pb Cs Pb Pb O O Pb Cs O O O Pb O Pb O", "tags": "100001000111110101000100000111101001000111011101100111001001000100101010111212121111222121222211111122111121212122212122121122121111222222221122111111111111111", "positions_angstrom": [[5.218, 4.62, 10.165], [2.27, 1.735, 8.416], [4.449, 5.534, 6.218], [8.019, 7.15, 5.226], [8.524, 3.012, 6.45], [9.901, 5.475, 10.299], [5.318, 6.712, 5.477], [0.569, 9.319, 8.666], [6.514, 10.289, 7.716], [2.681, 0.716, 9.648], [1.982, 7.934, 11.739], [5.743, 8.546, 9.67], [9.129, 1.318, 13.639], [1.004, 0.281, 12.198], [6.81, 8.898, 8.533], [8.088, 2.382, 12.934], [5.598, 1.404, 5.853], [8.327, 9.04, 9.19], [6.651, 0.181, 6.118], [6.735, 7.722, 7.423], [9.37, 0.597, 7.869], [9.877, 0.396, 12.522], [8.494, 4.187, 7.563], [1.124, 5.967, 8.341], [9.398, 8.479, 6.916], [2.342, 7.92, 7.194], [1.857, 1.486, 6.828], [9.539, 3.836, 10.211], [3.912, 1.032, 10.638], [1.78, 4.134, 13.322], [7.137, 2.974, 11.787], [7.057, 4.287, 8.263], [4.018, 5.087, 12.468], [2.818, 5.676, 6.124], [5.484, 4.293, 8.608], [1.826, 1.047, 13.282], [4.62, 2.615, 6.351], [8.17, 0.663, 5.681], [8.886, 5.684, 7.146], [5.088, 8.332, 11.121], [1.263, 9.168, 12.442], [5.742, 6.892, 11.651], [1.88, 10.378, 6.596], [3.486, 8.168, 11.19], [7.976, 3.612, 10.585], [0.903, 5.973, 9.921], [4.791, 5.529, 7.813], [2.422, 5.2, 12.328], [5.471, 9.699, 11.931], [1.972, 9.331, 7.829], [1.638, 6.504, 6.875], [6.238, 1.755, 11.246], [10.404, 3.138, 11.34], [5.373, 5.272, 11.635], [9.27, 1.555, 6.546], [6.573, 7.714, 5.804], [1.027, 7.484, 10.506], [0.367, 1.914, 6.269], [4.869, 4.063, 5.618], [4.669, 1.3, 13.295], [4.868, 2.918, 7.952], [9.285, 6.987, 6.264], [3.149, 9.836, 8.821], [6.422, 4.316, 12.426], [9.59, 3.572, 8.591], [6.321, 9.27, 5.331], [5.018, 0.826, 11.824], [9.541, 9.507, 8.172], [1.391, 0.548, 10.639], [3.066, 2.214, 6.031], [2.017, 5.104, 10.743], [0.346, 6.641, 5.873], [4.79, 4.523, 20.614], [8.51, 4.396, 20.64], [10.214, 0.388, 21.111], [3.128, 0.689, 23.237], [8.393, 0.191, 19.13], [8.378, 9.781, 22.758], [4.888, 9.631, 20.695], [6.627, 7.376, 24.772], [10.045, 1.674, 19.55], [9.869, 2.017, 17.506], [10.149, 5.705, 21.096], [6.666, 1.378, 19.198], [10.128, 5.936, 23.248], [3.124, 4.562, 24.722], [8.381, 3.272, 24.345], [3.078, 7.352, 17.15], [4.879, 8.524, 24.342], [6.544, 0.538, 21.097], [1.379, 7.053, 22.956], [4.876, 1.807, 22.952], [4.878, 7.055, 22.954], [3.126, 9.813, 24.705], [5.436, 3.013, 19.406], [8.296, 9.254, 20.543], [1.382, 0.43, 19.111], [8.295, 0.602, 14.812], [8.476, 7.88, 19.031], [10.165, 8.373, 20.89], [10.126, 7.375, 24.771], [3.128, 5.936, 23.248], [3.09, 0.398, 21.113], [1.416, 4.261, 20.679], [3.087, 5.704, 21.111], [9.018, 5.156, 18.83], [6.627, 5.939, 23.246], [3.024, 1.682, 19.262], [10.132, 2.122, 24.765], [8.505, 4.157, 16.032], [8.378, 8.526, 24.343], [1.231, 2.924, 19.091], [8.383, 4.531, 22.766], [1.382, 1.806, 22.946], [1.373, 9.778, 22.758], [8.132, 2.674, 19.717], [6.63, 9.818, 24.714], [10.272, 6.714, 17.104], [4.883, 9.779, 22.759], [10.133, 4.565, 24.723], [1.378, 9.551, 20.592], [3.128, 2.119, 24.772], [6.667, 5.242, 21.05], [1.41, 5.56, 19.07], [4.873, 4.529, 22.766], [4.877, 3.272, 24.347], [6.765, 1.803, 17.163], [6.628, 4.565, 24.716], [3.005, 6.859, 19.039], [8.479, 2.225, 16.215], [10.156, 6.937, 19.367], [3.165, 3.154, 20.687], [8.376, 7.055, 22.954], [10.13, 0.687, 23.239], [6.628, 2.125, 24.768], [1.378, 8.522, 24.343], [6.628, 0.69, 23.24], [3.13, 7.373, 24.774], [10.127, 9.816, 24.714], [8.379, 1.806, 22.952], [3.298, 8.411, 20.331], [10.187, 3.163, 20.993], [1.381, 3.271, 24.344], [1.378, 4.527, 22.763], [8.087, 6.196, 17.04], [8.74, 8.04, 12.046], [0.606, 4.187, 17.218], [10.011, 4.259, 13.324], [4.523, 5.532, 18.895], [10.055, 2.358, 14.494], [5.087, 3.782, 17.251], [5.511, 9.952, 15.753], [1.976, 6.709, 12.809], [6.446, 8.466, 20.63], [3.429, 2.411, 17.459], [1.216, 8.381, 16.633], [4.807, 0.329, 19.027], [3.025, 2.379, 14.375], [1.218, 8.216, 18.925]]}, "structure_after_r2SCAN": {"cell_angstrom": [10.5, 10.5, 30.0], "elements": "O O Si O O O O O O Si Si O Si Si Si O O O Si O O O Si O O O Si Si O O Si O O O Si O Si O O Si O O O O O Si O Si O Si Si O O Si Si Si O O O O O Si O O O O Si Si O O O O Hf Hf O Hf O O Hf O Hf O O Hf Hf O Hf O Hf O O O O O O Hf O O O O O Hf O Hf O O Hf Hf O O Hf O O O O O O O O O Hf O O O O Hf O O Hf Hf Hf O O Hf O Hf Hf O O O O O Hf O Pb Cs Pb Pb O O Pb Cs O O O Pb O Pb O", "tags": "100001000111110101000100000111101001000111011101100111001001000100101010111212121111222121222211111122111121212122212122121122121111222222221122111111111111111", "positions_angstrom": [[5.256, 4.621, 10.166], [2.27, 1.735, 8.416], [4.449, 5.534, 6.218], [8.019, 7.15, 5.226], [8.524, 3.012, 6.45], [9.956, 5.46, 10.308], [5.318, 6.712, 5.477], [0.569, 9.319, 8.666], [6.514, 10.289, 7.716], [2.732, 0.723, 9.64], [2.034, 7.92, 11.736], [5.746, 8.539, 9.66], [9.251, 1.29, 13.574], [1.075, 0.26, 12.158], [6.81, 8.898, 8.533], [8.146, 2.352, 12.973], [5.598, 1.404, 5.853], [8.327, 9.039, 9.182], [6.651, 0.181, 6.118], [6.735, 7.722, 7.423], [9.37, 0.597, 7.869], [9.948, 0.395, 12.408], [8.494, 4.187, 7.563], [1.124, 5.967, 8.341], [9.398, 8.479, 6.916], [2.342, 7.92, 7.194], [1.857, 1.486, 6.828], [9.596, 3.82, 10.222], [3.986, 1.044, 10.6], [1.865, 4.133, 13.341], [7.211, 2.96, 11.816], [7.057, 4.287, 8.263], [4.087, 5.09, 12.466], [2.818, 5.676, 6.124], [5.484, 4.293, 8.608], [1.966, 0.992, 13.204], [4.62, 2.615, 6.351], [8.17, 0.663, 5.681], [8.886, 5.684, 7.146], [5.134, 8.338, 11.133], [1.299, 9.146, 12.424], [5.802, 6.896, 11.648], [1.88, 10.378, 6.596], [3.537, 8.17, 11.196], [8.038, 3.612, 10.613], [0.954, 5.96, 9.932], [4.791, 5.529, 7.813], [2.493, 5.188, 12.332], [5.52, 9.716, 11.919], [1.972, 9.331, 7.829], [1.638, 6.504, 6.875], [6.317, 1.751, 11.24], [10.484, 3.115, 11.316], [5.442, 5.269, 11.64], [9.27, 1.555, 6.546], [6.573, 7.714, 5.804], [1.092, 7.473, 10.494], [0.367, 1.914, 6.269], [4.869, 4.063, 5.618], [4.726, 1.366, 13.267], [4.868, 2.918, 7.952], [9.285, 6.987, 6.264], [3.149, 9.836, 8.821], [6.488, 4.312, 12.433], [9.59, 3.572, 8.591], [6.321, 9.27, 5.331], [5.074, 0.848, 11.812], [9.541, 9.507, 8.172], [1.449, 0.526, 10.604], [3.066, 2.214, 6.031], [2.083, 5.1, 10.741], [0.346, 6.641, 5.873], [5.616, 4.396, 20.608], [9.345, 4.25, 20.649], [11.024, 0.245, 21.082], [3.956, 0.503, 23.237], [9.207, 0.065, 19.112], [9.206, 9.595, 22.758], [5.722, 9.476, 20.697], [7.455, 7.19, 24.771], [10.872, 1.538, 19.508], [10.642, 1.881, 17.444], [10.978, 5.552, 21.098], [7.481, 1.257, 19.223], [10.956, 5.751, 23.248], [3.952, 4.377, 24.722], [9.209, 3.086, 24.344], [3.878, 7.286, 17.154], [5.707, 8.338, 24.342], [7.396, 0.38, 21.099], [2.207, 6.867, 22.956], [5.705, 1.622, 22.951], [5.706, 6.869, 22.953], [3.954, 9.627, 24.705], [6.236, 2.886, 19.406], [9.117, 9.146, 20.556], [2.203, 0.287, 19.088], [8.614, 0.537, 14.825], [9.301, 7.743, 19.038], [10.98, 8.236, 20.916], [10.954, 7.189, 24.771], [3.956, 5.75, 23.248], [3.902, 0.251, 21.099], [2.248, 4.116, 20.664], [3.909, 5.554, 21.102], [9.882, 5.024, 18.809], [7.455, 5.753, 23.245], [3.843, 1.542, 19.255], [10.96, 1.936, 24.764], [9.253, 4.088, 16.057], [9.206, 8.341, 24.343], [2.057, 2.801, 19.058], [9.211, 4.345, 22.765], [2.21, 1.621, 22.946], [2.202, 9.592, 22.758], [8.949, 2.562, 19.694], [7.458, 9.633, 24.714], [11.055, 6.669, 17.13], [5.712, 9.594, 22.759], [10.961, 4.379, 24.722], [2.203, 9.432, 20.6], [3.956, 1.933, 24.771], [7.502, 5.088, 21.043], [2.231, 5.456, 19.067], [5.702, 4.343, 22.765], [5.706, 3.086, 24.346], [7.505, 1.745, 17.209], [7.457, 4.38, 24.716], [3.84, 6.731, 19.03], [9.186, 2.145, 16.234], [10.998, 6.826, 19.415], [3.99, 3.019, 20.667], [9.205, 6.87, 22.954], [10.958, 0.502, 23.238], [7.456, 1.939, 24.767], [2.206, 8.336, 24.342], [7.456, 0.504, 23.239], [3.959, 7.187, 24.774], [10.956, 9.631, 24.713], [9.208, 1.621, 22.951], [4.142, 8.267, 20.326], [11.016, 3.01, 20.963], [2.209, 3.085, 24.344], [2.206, 4.341, 22.763], [8.828, 6.218, 17.177], [8.796, 8.083, 12.126], [1.24, 4.198, 17.238], [10.113, 4.28, 13.378], [5.358, 5.42, 18.886], [10.3, 2.302, 14.316], [5.868, 3.618, 17.221], [5.776, 10.098, 15.98], [2.037, 6.697, 12.804], [7.283, 8.325, 20.614], [4.279, 2.151, 17.414], [2.004, 8.325, 16.693], [5.641, 0.19, 19.041], [3.059, 2.313, 14.427], [2.044, 8.099, 18.959]]}, "run_times": ["melt and quench of 2 cells with the learned potential PET-MAD, 64 runs (159 atoms): 3,173 to 6,071 s each on 4 vCPUs (AMD EPYC).", "r²SCAN relaxation, 127 runs (159 atoms): 117 to 1,198 s each on 16 vCPUs (AMD EPYC, Intel Xeon).", "HSE06 single point, 4 runs (159 atoms): 474 to 796 s each on 16 vCPUs (AMD EPYC, Intel Xeon)."]}